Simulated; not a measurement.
{"material": "amorphous Al₆₅Si₃₅ oxide", "family": "amorphous high-κ oxides", "design": {"base": "Al", "second": "Si", "second_percent": 35, "third": null, "third_percent": 0, "fourth": null, "fourth_percent": 0, "nitrogen": 0}, "nominal_atomic_percent": {"Al": 24.3, "O": 62.62, "Si": 13.08}, "method": "One cell of this glass, which learned potentials quenched from the melt and DFT then relaxed. One cell's values scatter about the glass's. Springs kept the hot anions from pairing. So fast a quench leaves more disorder than a real glass has, and the composition may really crystallise or unmix. VASP then calculated the cells in r²SCAN+rVV10 at one k-point, without spin. A cell counts as relaxed if no force is over 0.15 eV/Å. A learned potential proposes how the ions follow a strain or a field, and directions in which it slides are pinned. That can leave one cell's modulus a fifth too high. The moduli are Voigt's averages, an upper bound. Neighbours are counted within 1.32 times the cation's usual distance to its three nearest anions, and their means are over the cations. The mean bond length averages each kind of bond's median. The formation energy is from the elements' crystals and molecules, whose runs had their own cutoff and k-meshes, with no correction. The electrons' responses are plain r²SCAN's. The spectrum is of independent electrons on a finer mesh, with the empty bands raised by HSE06's shift. Tauc's line is fitted where α is 30,000 to 200,000 per cm, and no gap is given where it ends well below the cells' lowest transitions. The index is at 633 nm, from ε∞ in a finite field, with that spectrum's dispersion.", "check_against_measurements": {"summary": "Against measurements on dense films and bulk glasses of oxides and oxynitrides, this method's mean error, and its root-mean-square error in a change, were: density 1% low and 5% (45 cases); Young's modulus 18% low and 21% (29 cases); index 1% high and 3% (34 cases); dielectric constant κ 3% low and 37% (76 cases); Tauc gap 13% low and 23% (31 cases, and 1 with no value). Over amorphous materials of all sorts, they were 1% high and 2% for 50 bond lengths, and 1% high and 13% for 53 coordination numbers. No formation energy or thermal conductivity was compared.", "properties": {"density": {"bar": "met", "least_change_taken_as_resolved": "12%"}, "Young's modulus": {"bar": "missed, with an error in a change of 21% (23% among films), against a bar of 11% and 64% for predicting no change", "least_change_taken_as_resolved": "26%"}, "refractive index": {"bar": "missed, with an error in a change of 4.1% among films, against a bar of 3.5% and 19% for predicting no change", "least_change_taken_as_resolved": "7%"}, "dielectric constant κ": {"bar": "missed, with an error in a change of 37% (45% among films), against a bar of 15% and 90% for predicting no change", "least_change_taken_as_resolved": "57%"}, "Tauc gap": {"bar": "missed, with an error in a change of 23%, against a bar of 9% and 39% for predicting no change", "least_change_taken_as_resolved": "26%"}, "mean bond length": {"bar": "missed, with an error in a change of 2.7% among films, against a bar of 2% and 22% for predicting no change", "least_change_taken_as_resolved": "4%"}, "mean coordination number": {"bar": "missed, with an error in a change of 13% (15% among films), against a bar of 10% and 69% for predicting no change", "least_change_taken_as_resolved": "17%"}}}, "atoms_in_the_cell": {"Al": 24, "O": 62, "Si": 13}, "density_g_per_cm3": 2.862, "youngs_modulus_gpa": 113.344, "mean_coordination": 4.351, "mean_bond_length_angstrom": 1.758, "formation_energy_ev_per_atom": -3.074, "static_dielectric_constant": 7.187, "refractive_index": 1.613, "tauc_gap_ev": 6.019, "bulk_modulus_gpa": 81.67, "shear_modulus_gpa": 44.67, "electronic_dielectric_constant": 2.566, "hse06_gap_between_levels_at_gamma_ev": 5.185, "failures": [], "structure_from_the_learned_potential": {"cubic_cell_side_angstrom": 10.534, "positions_angstrom": {"Al": [[3.952, 5.803, 2.671], [7.548, 10.526, 4.58], [5.048, 8.708, 5.556], [6.395, 7.291, 0.346], [6.937, 4.92, 2.376], [9.338, 6.216, 9.753], [5.432, 9.454, 3.047], [7.179, 1.422, 1.666], [10.388, 0.545, 1.878], [9.436, 3.382, 1.17], [4.046, 8.325, 8.747], [1.677, 5.085, 4.114], [6.28, 1.076, 6.592], [2.301, 3.639, 6.314], [6.649, 8.876, 8.099], [6.019, 3.953, 0.074], [10.365, 4.896, 7.327], [1.134, 7.398, 8.725], [8.651, 0.308, 8.681], [5.303, 3.345, 7.912], [10.456, 9.822, 4.575], [6.302, 6.41, 4.679], [7.977, 3.169, 5.933], [1.533, 1.556, 4.654]], "O": [[8.885, 3.867, 4.677], [2.394, 5.418, 5.754], [0.284, 5.844, 8.766], [7.784, 6.074, 3.638], [10.311, 0.124, 8.266], [2.311, 8.548, 1.961], [3.497, 2.195, 1.016], [2.748, 1.9, 6.269], [8.699, 4.536, 2.224], [10.281, 7.838, 9.935], [4.799, 1.511, 7.723], [8.972, 1.725, 1.572], [2.819, 1.232, 3.506], [6.36, 2.917, 6.586], [1.309, 6.234, 1.049], [8.824, 9.424, 4.589], [6.766, 0.267, 2.97], [4.237, 10.471, 1.839], [3.836, 9.073, 4.122], [5.462, 5.32, 3.385], [5.779, 7.731, 9.307], [6.3, 5.55, 0.795], [0.544, 3.57, 1.542], [4.069, 4.41, 7.119], [4.729, 6.793, 5.715], [5.85, 8.763, 1.312], [9.576, 9.622, 1.326], [8.12, 6.11, 8.531], [4.956, 8.95, 7.309], [1.481, 0.637, 1.236], [2.805, 6.692, 3.683], [7.875, 1.429, 5.538], [0.106, 5.666, 3.684], [2.462, 7.927, 9.864], [8.916, 3.675, 7.448], [4.326, 9.805, 9.759], [1.514, 3.366, 4.693], [6.803, 3.736, 9.037], [7.15, 0.077, 7.774], [6.289, 0.732, 0.335], [6.101, 8.14, 4.13], [5.877, 10.36, 5.354], [2.34, 4.252, 10.384], [8.148, 9.391, 9.6], [9.553, 6.107, 6.344], [3.925, 6.659, 1.147], [1.033, 3.725, 7.4], [8.222, 7.27, 0.499], [0.786, 0.206, 5.866], [3.191, 6.916, 7.85], [1.12, 8.618, 4.291], [8.608, 1.889, 9.408], [7.525, 7.995, 6.873], [0.838, 8.429, 7.377], [6.591, 3.175, 1.568], [9.091, 4.298, 10.162], [7.023, 5.558, 6.088], [2.605, 2.003, 8.975], [4.609, 3.506, 9.663], [0.17, 0.772, 3.593], [2.511, 10.288, 7.762], [2.672, 4.561, 2.551]], "Si": [[2.472, 8.297, 3.578], [8.396, 3.385, 8.951], [3.67, 5.97, 6.64], [3.168, 2.907, 10.151], [5.186, 10.117, 0.496], [2.881, 0.985, 1.944], [0.918, 10.023, 7.346], [9.104, 8.661, 0.164], [3.191, 1.214, 7.685], [8.079, 6.478, 6.941], [1.658, 4.648, 1.245], [9.15, 5.138, 3.755], [2.484, 7.383, 0.859]]}}, "structure_relaxed_by_dft": {"cubic_cell_side_angstrom": 10.517, "positions_angstrom": {"Al": [[3.948, 5.794, 2.663], [7.526, 10.471, 4.569], [5.02, 8.705, 5.543], [6.405, 7.274, 0.338], [6.921, 4.906, 2.383], [9.347, 6.204, 9.744], [5.413, 9.436, 3.028], [7.165, 1.419, 1.668], [10.374, 0.554, 1.872], [9.419, 3.372, 1.164], [4.043, 8.31, 8.734], [1.672, 5.077, 4.102], [6.274, 1.069, 6.589], [2.298, 3.628, 6.291], [6.639, 8.87, 8.097], [6.005, 3.947, 0.075], [10.356, 4.883, 7.312], [1.151, 7.385, 8.694], [8.622, 0.313, 8.704], [5.314, 3.351, 7.888], [10.428, 9.809, 4.569], [6.288, 6.412, 4.676], [8.021, 3.091, 5.93], [1.529, 1.549, 4.65]], "O": [[8.851, 3.848, 4.661], [2.379, 5.41, 5.744], [0.302, 5.833, 8.74], [7.767, 6.069, 3.638], [10.282, 0.13, 8.277], [2.284, 8.544, 1.96], [3.502, 2.203, 1.02], [2.744, 1.889, 6.248], [8.681, 4.524, 2.22], [10.282, 7.829, 9.915], [4.793, 1.514, 7.698], [8.953, 1.719, 1.577], [2.82, 1.223, 3.506], [6.388, 2.902, 6.575], [1.29, 6.225, 1.041], [8.806, 9.374, 4.548], [6.744, 0.265, 2.968], [4.228, 10.446, 1.827], [3.826, 9.061, 4.107], [5.45, 5.314, 3.389], [5.769, 7.717, 9.29], [6.282, 5.543, 0.801], [0.543, 3.552, 1.533], [4.072, 4.405, 7.094], [4.702, 6.799, 5.696], [5.84, 8.741, 1.297], [9.578, 9.605, 1.337], [8.127, 6.095, 8.523], [4.95, 8.931, 7.296], [1.48, 0.641, 1.222], [2.792, 6.678, 3.67], [7.897, 1.371, 5.542], [0.105, 5.658, 3.672], [2.457, 7.929, 9.847], [8.917, 3.658, 7.434], [4.309, 9.796, 9.732], [1.508, 3.358, 4.672], [6.795, 3.747, 9.021], [7.123, 0.09, 7.796], [6.283, 0.734, 0.33], [6.09, 8.139, 4.123], [5.862, 10.347, 5.354], [2.337, 4.253, 10.354], [8.13, 9.369, 9.606], [9.538, 6.08, 6.318], [3.906, 6.656, 1.146], [1.03, 3.7, 7.381], [8.225, 7.246, 0.504], [0.749, 0.228, 5.868], [3.16, 6.914, 7.835], [1.126, 8.617, 4.314], [8.59, 1.899, 9.417], [7.569, 8.025, 6.893], [0.815, 8.417, 7.353], [6.579, 3.167, 1.568], [9.091, 4.303, 10.15], [6.979, 5.609, 6.105], [2.601, 1.991, 8.961], [4.605, 3.5, 9.634], [0.173, 0.771, 3.586], [2.496, 10.265, 7.741], [2.669, 4.552, 2.541]], "Si": [[2.46, 8.285, 3.575], [8.388, 3.394, 8.941], [3.655, 5.965, 6.626], [3.165, 2.904, 10.13], [5.181, 10.1, 0.482], [2.881, 0.984, 1.939], [0.896, 10.013, 7.342], [9.106, 8.64, 0.176], [3.186, 1.205, 7.668], [8.075, 6.488, 6.937], [1.651, 4.639, 1.236], [9.13, 5.13, 3.749], [2.465, 7.379, 0.855]]}}, "run_times": ["melt and quench on the learned potential PET-MAD-S 1.6 (with VASP's single points, to correct its pressure), 6 runs (99 atoms): 2,760 to 6,524 s each on 4 vCPUs (AMD EPYC, Intel Xeon).", "r²SCAN+rVV10 relaxation in VASP, 6 runs (99 atoms): 201 to 383 s each on 16 vCPUs (AMD EPYC, Intel Xeon).", "r²SCAN response to a field in VASP, 4 runs (99 atoms): 445 to 1,262 s each on 16 vCPUs (AMD EPYC, Intel Xeon).", "r²SCAN+rVV10 force constants in VASP, 4 runs (99 atoms): 506 to 546 s each on 16 vCPUs (AMD EPYC).", "r²SCAN+rVV10 elastic constants in VASP, 6 runs (99 atoms): 587 to 885 s each on 16 vCPUs (AMD EPYC, Intel Xeon).", "HSE06 levels in VASP, 4 runs (99 atoms): 91 to 138 s each on 16 vCPUs (AMD EPYC, Intel Xeon).", "r²SCAN optical spectrum in VASP, 4 runs (99 atoms): 332 to 677 s each on 16 vCPUs (AMD EPYC)."]}